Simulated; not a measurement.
{"formula": "Ba4In3", "space_group": "R-3m", "property": "Bader charges", "method": {"name": "r²SCAN, with Bader's analysis of the density", "program": "our DFT code", "known_error": "In our tests on over 100 crystals, our DFT code's and VASP's mean charges of an element differed by 0.01 e in the median, and by about 0.3 e at most, in perchlorates, where our DFT code's match a calculation with all the electrons."}, "notes": ["Sites are numbered by element in the order of the structure's list, and are given only where an element's atoms differ by 0.05 e or more.", "A Bader charge is not an oxidation state: in a salt it's usually smaller, and in an alloy it also counts how the atoms share the space.", "Our own script averages the atoms' charges, and gives any maximum of the density on a bond between two like atoms of a non-metal or metalloid to those atoms."], "caution": "Some of these results are doubtful; see the notes after them.", "values": {"mean_charges_e": null}, "structure": {"cell": {"a": 6.025, "c": 29.436}, "sites": [["Ba", "6c", 0, 0, 0.1244], ["Ba", "6c", 0, 0, 0.3761], ["In", "3a", 0, 0, 0], ["In", "6c", 0, 0, 0.2524]], "relaxed_in": "r²SCAN", "starting_structure": "a calculated one from the Alexandria database"}, "ground_state": {"method": "r²SCAN", "program": "our DFT code", "energy_above_hull_meV_per_atom": 60, "magnetic_order": "ferrimagnetic"}, "notes_on_the_results": {"notes": ["A run for this analysis departs from the ground state's: a moment differs by 0.38 μB. So one of the two isn't converged, or they are in different states. For that reason its figures, which follow, don't count as the crystal's values.", "Bader charges, in e, as each element's mean: Ba +1.06 and In −1.42.", "Where an element's atoms differ, their charges by site are: In1 −0.95 and In2 −1.66.", "The atoms' regions have mean volumes, in Å³, of: Ba 36.1 and In 54.7.", "The remaining notes are on the crystal's structure and ground state.", "Only some starts reach its moments, and DFT often gives such a metal moments that the real one lacks, so this one's may not be real."]}, "run_times": {"this_property": ["Our DFT code, r²SCAN single point with Bader charges, 2 runs (7 atoms, 256 k-points, spin-polarised): 58 to 82 s each on 4 vCPUs (AMD EPYC)."]}}